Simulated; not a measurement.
{"series": "A molecule breaks one of a surface atom's bonds (the etchant: HF; the proton's relay: H₂O; the surface: amorphous Si₂N₂O with 1.7 NH₂, 3.4 OH and 3.4 NH per nm²; the site: 1; the bond: to *O (a back bond); the atom's bonds to the solid: 3)", "what_changes": "the atom's end groups", "about": "These values are gathered from the members' own records, and the series may have further members that aren't given here. A pair of members is compared in the methods that have both. The methods disagree on it if two put it in opposite orders, each by more than any stated margin, and it's otherwise too close to tell if one is within that margin. Signs are counted likewise. A percentage is null where the mean size is within the margin. Agreement between methods doesn't show that they're right.", "quantities": [{"quantity": "the barrier from the lowest earlier minimum on the surface to the saddle, in eV", "methods_and_checks": ["Plane-wave PAW DFT on slabs in VASP 6.6.1, with no zero-point terms. A learned potential proposed the structures, r²SCAN+rVV10 converged them, and any other method is a single point on those. Where 17 saddles from the same search were set against experiments, mostly for small molecules on silicon and metals, r²SCAN+rVV10's energy from the gas was off by 0.38 eV on average (70% of their mean size), and too low in 16. Against seven measured activation energies of eliminations from silanes, halodisilanes and germanes in the gas, r²SCAN+rVV10 with zero-point terms was off by 0.18 eV on average (8%), and missed our mark on the changes between like reactions (0.28 eV off, or about 100% of their mean size). On those molecules ωB97M-V (7%) and CCSD(T) (5%) met our marks. The highest step of one atom's removal didn't predict the measured activation energies of eight whole etches of Si and SiO₂, and missed our mark. Three of those, all by halogens or their atoms, had a stage for which no path to a stable product was found, and the other five were off by 0.8 eV on average (about 80%). These checks, and any counts of repeated searches, are from calculations in our DFT code, another code. The quickest 26 of 28 steps that were searched afresh in both codes had the same sort of outcome, though in one a search found only a part of the path. Their r²SCAN+rVV10 barriers and other energies differed by a mean 0.018 eV (under 2%), and by at most 0.05 eV but for two reaction energies (0.13 and 0.28 eV), whose searches probably found different products. The other 2 weren't compared. RPBE has no dispersion term, so can put a state that dispersion binds, as it does a large adsorbed molecule, far too high. The methods' agreement is therefore also counted without it."], "members": [{"note": "Its own record lists a doubt.", "r²SCAN+rVV10": 2.31, "HSE06-D3(BJ)": 2.48, "rev-vdW-DF2": 2.32, "RPBE": 2.85}, {"note": "Its own record lists a doubt. In its adsorbed complex a proton is shared or has passed to a base. Intermediate 2 lies 0.42 eV above intermediate 1. No path up to it was converged, so a higher saddle may lie there. A proton is held on the way by the surface's own N, so the surface helps this path as a base or a relay would. A neighbouring NH₂ holds one of the water's protons until the bond has parted, and the water then relays it. Before the bond parts the five-fold Si rearranges, to put the O opposite an F, by a move that wasn't followed. ", "r²SCAN+rVV10": 1.45, "HSE06-D3(BJ)": 1.58, "rev-vdW-DF2": 1.44, "RPBE": 1.6}]}, {"quantity": "the largest rise on the whole way from the reactants to the products, any desorption included, in eV", "methods_and_checks": ["Plane-wave PAW DFT on slabs in VASP 6.6.1, with no zero-point terms. A learned potential proposed the structures, r²SCAN+rVV10 converged them, and any other method is a single point on those. Where 17 saddles from the same search were set against experiments, mostly for small molecules on silicon and metals, r²SCAN+rVV10's energy from the gas was off by 0.38 eV on average (70% of their mean size), and too low in 16. Against seven measured activation energies of eliminations from silanes, halodisilanes and germanes in the gas, r²SCAN+rVV10 with zero-point terms was off by 0.18 eV on average (8%), and missed our mark on the changes between like reactions (0.28 eV off, or about 100% of their mean size). On those molecules ωB97M-V (7%) and CCSD(T) (5%) met our marks. The highest step of one atom's removal didn't predict the measured activation energies of eight whole etches of Si and SiO₂, and missed our mark. Three of those, all by halogens or their atoms, had a stage for which no path to a stable product was found, and the other five were off by 0.8 eV on average (about 80%). These checks, and any counts of repeated searches, are from calculations in our DFT code, another code. The quickest 26 of 28 steps that were searched afresh in both codes had the same sort of outcome, though in one a search found only a part of the path. Their r²SCAN+rVV10 barriers and other energies differed by a mean 0.018 eV (under 2%), and by at most 0.05 eV but for two reaction energies (0.13 and 0.28 eV), whose searches probably found different products. The other 2 weren't compared. RPBE has no dispersion term, so can put a state that dispersion binds, as it does a large adsorbed molecule, far too high. The methods' agreement is therefore also counted without it."], "members": [{"note": "Its own record lists a doubt.", "r²SCAN+rVV10": 2.31, "HSE06-D3(BJ)": 2.48, "rev-vdW-DF2": 2.32, "RPBE": 2.85}, {"note": "Its own record lists a doubt. In its adsorbed complex a proton is shared or has passed to a base. A proton is held on the way by the surface's own N, so the surface helps this path as a base or a relay would. A neighbouring NH₂ holds one of the water's protons until the bond has parted, and the water then relays it. Before the bond parts the five-fold Si rearranges, to put the O opposite an F, by a move that wasn't followed. ", "r²SCAN+rVV10": 1.45, "HSE06-D3(BJ)": 1.58, "rev-vdW-DF2": 1.44, "RPBE": 1.6}]}, {"quantity": "the saddle's energy from the gas, in eV", "methods_and_checks": ["Plane-wave PAW DFT on slabs in VASP 6.6.1, with no zero-point terms. A learned potential proposed the structures, r²SCAN+rVV10 converged them, and any other method is a single point on those. Where 17 saddles from the same search were set against experiments, mostly for small molecules on silicon and metals, r²SCAN+rVV10's energy from the gas was off by 0.38 eV on average (70% of their mean size), and too low in 16. Against seven measured activation energies of eliminations from silanes, halodisilanes and germanes in the gas, r²SCAN+rVV10 with zero-point terms was off by 0.18 eV on average (8%), and missed our mark on the changes between like reactions (0.28 eV off, or about 100% of their mean size). On those molecules ωB97M-V (7%) and CCSD(T) (5%) met our marks. The highest step of one atom's removal didn't predict the measured activation energies of eight whole etches of Si and SiO₂, and missed our mark. Three of those, all by halogens or their atoms, had a stage for which no path to a stable product was found, and the other five were off by 0.8 eV on average (about 80%). These checks, and any counts of repeated searches, are from calculations in our DFT code, another code. The quickest 26 of 28 steps that were searched afresh in both codes had the same sort of outcome, though in one a search found only a part of the path. Their r²SCAN+rVV10 barriers and other energies differed by a mean 0.018 eV (under 2%), and by at most 0.05 eV but for two reaction energies (0.13 and 0.28 eV), whose searches probably found different products. The other 2 weren't compared. RPBE has no dispersion term, so can put a state that dispersion binds, as it does a large adsorbed molecule, far too high. The methods' agreement is therefore also counted without it."], "members": [{"note": "Its own record lists a doubt.", "r²SCAN+rVV10": 0.67, "HSE06-D3(BJ)": 0.98, "rev-vdW-DF2": 0.77, "RPBE": 2.04}, {"note": "Its own record lists a doubt. In its adsorbed complex a proton is shared or has passed to a base. A proton is held on the way by the surface's own N, so the surface helps this path as a base or a relay would. A neighbouring NH₂ holds one of the water's protons until the bond has parted, and the water then relays it. Before the bond parts the five-fold Si rearranges, to put the O opposite an F, by a move that wasn't followed. ", "r²SCAN+rVV10": -0.23, "HSE06-D3(BJ)": 0.09, "rev-vdW-DF2": -0.14, "RPBE": 0.82}]}, {"quantity": "the adsorption energy, in eV", "methods_and_checks": ["Plane-wave PAW DFT on slabs in VASP 6.6.1, with no zero-point terms. A learned potential proposed the structures, r²SCAN+rVV10 converged them, and any other method is a single point on those. Where 17 saddles from the same search were set against experiments, mostly for small molecules on silicon and metals, r²SCAN+rVV10's energy from the gas was off by 0.38 eV on average (70% of their mean size), and too low in 16. Against seven measured activation energies of eliminations from silanes, halodisilanes and germanes in the gas, r²SCAN+rVV10 with zero-point terms was off by 0.18 eV on average (8%), and missed our mark on the changes between like reactions (0.28 eV off, or about 100% of their mean size). On those molecules ωB97M-V (7%) and CCSD(T) (5%) met our marks. The highest step of one atom's removal didn't predict the measured activation energies of eight whole etches of Si and SiO₂, and missed our mark. Three of those, all by halogens or their atoms, had a stage for which no path to a stable product was found, and the other five were off by 0.8 eV on average (about 80%). These checks, and any counts of repeated searches, are from calculations in our DFT code, another code. The quickest 26 of 28 steps that were searched afresh in both codes had the same sort of outcome, though in one a search found only a part of the path. Their r²SCAN+rVV10 barriers and other energies differed by a mean 0.018 eV (under 2%), and by at most 0.05 eV but for two reaction energies (0.13 and 0.28 eV), whose searches probably found different products. The other 2 weren't compared. RPBE has no dispersion term, so can put a state that dispersion binds, as it does a large adsorbed molecule, far too high. The methods' agreement is therefore also counted without it."], "members": [{"note": "Its own record lists a doubt.", "r²SCAN+rVV10": -1.64, "HSE06-D3(BJ)": -1.5, "rev-vdW-DF2": -1.55, "RPBE": -0.82}, {"note": "Its own record lists a doubt. In its adsorbed complex a proton is shared or has passed to a base.", "r²SCAN+rVV10": -1.68, "HSE06-D3(BJ)": -1.49, "rev-vdW-DF2": -1.58, "RPBE": -0.78}]}, {"quantity": "the reaction energy, in eV", "methods_and_checks": ["Plane-wave PAW DFT on slabs in VASP 6.6.1, with no zero-point terms. A learned potential proposed the structures, r²SCAN+rVV10 converged them, and any other method is a single point on those. Where 17 saddles from the same search were set against experiments, mostly for small molecules on silicon and metals, r²SCAN+rVV10's energy from the gas was off by 0.38 eV on average (70% of their mean size), and too low in 16. Against seven measured activation energies of eliminations from silanes, halodisilanes and germanes in the gas, r²SCAN+rVV10 with zero-point terms was off by 0.18 eV on average (8%), and missed our mark on the changes between like reactions (0.28 eV off, or about 100% of their mean size). On those molecules ωB97M-V (7%) and CCSD(T) (5%) met our marks. The highest step of one atom's removal didn't predict the measured activation energies of eight whole etches of Si and SiO₂, and missed our mark. Three of those, all by halogens or their atoms, had a stage for which no path to a stable product was found, and the other five were off by 0.8 eV on average (about 80%). These checks, and any counts of repeated searches, are from calculations in our DFT code, another code. The quickest 26 of 28 steps that were searched afresh in both codes had the same sort of outcome, though in one a search found only a part of the path. Their r²SCAN+rVV10 barriers and other energies differed by a mean 0.018 eV (under 2%), and by at most 0.05 eV but for two reaction energies (0.13 and 0.28 eV), whose searches probably found different products. The other 2 weren't compared. RPBE has no dispersion term, so can put a state that dispersion binds, as it does a large adsorbed molecule, far too high. The methods' agreement is therefore also counted without it."], "members": [{"note": "Its own record lists a doubt.", "r²SCAN+rVV10": -0.88, "HSE06-D3(BJ)": -0.73, "rev-vdW-DF2": -0.76, "RPBE": -0.54}, {"note": "Its own record lists a doubt. In its adsorbed complex a proton is shared or has passed to a base.", "r²SCAN+rVV10": -0.85, "HSE06-D3(BJ)": -0.71, "rev-vdW-DF2": -0.74, "RPBE": -0.53}]}]}